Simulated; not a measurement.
{"formula": "Na2MgSi5O12", "space_group": "P2/c", "property": "point defect", "of": {"defect": "O vacancy", "site": ["O", "4g", 0.3168, 0.0151, 0.6243]}, "method": {"name": "HSE06 supercell at one k-point, with the atoms held where r²SCAN left them after a search in PBEsol, and corrected for its size", "program": "VASP 6.6.1, with our DFT code for the band gap and the permittivities, and pydefect 0.10.1 for the correction", "known_error": "Seven anion vacancies' levels were 0.5 eV from measured ones on average."}, "notes": ["Only the nearest neighbours are listed, so longer bonds may be left out.", "The remaining notes are on the crystal's structure and ground state.", "The gap in r²SCAN is typically 20 to 30% too narrow, by our tests."], "caution": "Some of these results are doubtful; see the notes after them.", "structure": {"cell": {"a": 5.272, "b": 8.629, "c": 9.236, "beta": 104.62}, "sites": [["Na", "2e", 0, 0.052, 0.25], ["Na", "2f", 0.5, 0.4571, 0.25], ["Mg", "2e", 0, 0.6553, 0.25], ["Si", "2f", 0.5, 0.8469, 0.25], ["Si", "4g", 0.1989, 0.3351, 0.4628], ["Si", "4g", 0.3182, 0.1515, 0.0448], ["O", "4g", 0.0854, 0.2472, 0.0924], ["O", "4g", 0.1929, 0.4942, 0.9018], ["O", "4g", 0.2606, 0.1558, 0.8621], ["O", "4g", 0.3004, 0.307, 0.6439], ["O", "4g", 0.3168, 0.0151, 0.6243], ["O", "4g", 0.3994, 0.2336, 0.3872]], "relaxed_in": "r²SCAN", "starting_structure": "a measured one from the Crystallography Open Database"}, "values": {"host_band_gap_eV": 7.0, "stable_charges": [2, 0, -1, -2], "transition_levels": [{"charges": "+2/0", "above_valence_band_eV": 3.81, "below_conduction_band_eV": 3.19}, {"charges": "0/-1", "above_valence_band_eV": 6.2, "below_conduction_band_eV": 0.8}, {"charges": "-1/-2", "above_valence_band_eV": 6.51, "below_conduction_band_eV": 0.5}]}, "ground_state": {"method": "r²SCAN", "program": "our DFT code", "energy_above_hull_meV_per_atom": 13, "magnetic_order": "none"}, "notes_on_the_results": {"notes": ["Charges from +2 to −2 were calculated, in a supercell of 120 atoms whose images lie 10.1 Å apart. There, at one mean-value k-point, away from Γ, VASP relaxed 16 defect structures with PBEsol, and then, with r²SCAN, the best at each charge that the defect held. A relaxation stops, often at its first step in the second functional, once it is predicted to gain under 4 meV more in the first or 8 meV in the second, and that gain is counted. One that runs out of steps may have up to 50 meV left. The size correction (after Kumagai and Oba) uses a static permittivity of 6.5 to 7.7 by axis. Of three sites it is on the one that is lowest at a charge of +2, by 0.33 and 1.86 eV in PBEsol. Its other charges were started only there, and on another site its levels may differ. Of the six sites that O has, only three were calculated.", "VASP then ran HSE06 on five of the defect's structures and on the perfect cell, with the atoms held. Those are the states that were stable in r²SCAN or might become so, and the hybrid hasn't tested any other charge. The valence-band top is the perfect cell's highest level, moved by r²SCAN's step from its k-point to the true top, and the gap of 7.0 eV is HSE06's by our DFT code.", "As the Fermi level rises through the gap, the defect's charge goes from +2 to 0, then −1, then −2. (+2/0) lies 3.81 eV above the valence-band top and 3.19 eV below the conduction-band bottom. It takes more than one electron at once (negative U), and there the charge +1 lies 0.74 eV higher. (0/−1) lies 6.20 eV above the valence-band top and 0.80 eV below the conduction-band bottom. (−1/−2) lies 6.51 eV above the valence-band top and 0.50 eV below the conduction-band bottom.", "Counting from the valence-band top, the study from r²SCAN's energies, in the same gap, has (+2/0) at 3.75 eV; (0/−1) at 6.17 eV; (−1/−2) at 6.61 eV.", "At a charge of +2, one Si atom nearby moves 1.2 Å away from the site, and then has 4 O at 1.60 to 1.70 Å. At a charge of 0, its 2 nearest Si (at first 1.61 to 1.77 Å away) move by up to 0.2 Å inwards. At a charge of −1, with one unpaired electron and 44% of the atoms' spin on one Si, its 2 nearest Si (at first 1.61 to 1.77 Å away) move by up to 0.2 Å inwards. At a charge of −2, its 2 nearest Si (at first 1.61 to 1.77 Å away) move by 0.1 to 0.3 Å inwards.", "In the study in r²SCAN, the last electron at a charge of −2 is bound hardly more deeply, if at all, than one that traps itself in the perfect crystal, which gains perhaps 0.61 eV with its self-interaction avoided. So it may belong or pass to the host, and that charge may not be stable. HSE06 often makes so wide a gap too narrow, by a few tenths of an eV or, in the widest, by over 2 eV, so levels may lie further from one edge or both than is given, and one just inside the true gap may be missed."]}, "run_times": {"this_property": ["Our DFT code, r²SCAN single point (40 atoms, 24 k-points): 16 s on 4 vCPUs (AMD EPYC).", "Our DFT code, HSE06 single point with band energies (40 atoms, 16 k-points, bands at 1 k-point): 2.4 min on 16 vCPUs (Intel Xeon).", "Our DFT code, r²SCAN single point with band energies (40 atoms, 54 k-points, bands at 4 k-points): 10 s on 16 vCPUs (Intel Xeon).", "Our DFT code, r²SCAN DFPT Γ-point phonons, permittivity and Born charges with their ground state (40 atoms, 24 k-points, further k-points of its own for the field's response): 1.7 min on 16 vCPUs (AMD EPYC).", "pydefect, finite-size charge corrections, 20 runs: 2 to 4 s each on 4 vCPUs, summing to 54 s.", "Its runs, timed or not, include those on the perfect crystal, and the semilocal search for the defect's structures."]}}